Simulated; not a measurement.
{"formula": "La2Cd2SbPO2", "space_group": "P4mm", "property": "orbital make-up of the electronic states", "method": {"name": "r²SCAN, with Löwdin's projections of the states", "program": "our DFT code", "known_error": "In our tests on 61 crystals, our DFT code and VASP agreed within 0.05 eV on a centre and 1 point on a share nine times in ten, but another choice of orbitals often changes a share by 10 to 60% of itself, and typically moves a centre by 0.1 eV, or by 0.3 for an early metal's d and 0.7 for a metal's p."}, "notes": ["Our DFT code projects the states on free atoms' orbitals, made orthogonal by Löwdin's method, and our own script averages over energy, so counts and shares are approximate.", "A shell's centre is the mean energy of the middle 80% of its filled states, over all its element's atoms, and its marks are the means around their 10% and 90% points. Its count includes its share of the bonds, so a formally empty shell has one too.", "What a shell has below the lowest energy that is counted, as in the 2s bands of N, O and F, is left out, so its count can be short.", "In our tests against measurement (in arXiv:1505.05245 and arXiv:2007.11150), r²SCAN put the d states of Zn and Cd 1.6 to 3.2 eV too high.", "Energies are from the valence-band top, and states are counted down to −12 eV, or −17 for Cd 4d and Sb 5s. A shell may have gaps between its marks, so its centre is a mean and needn't be a level. Weight in a distant band can pull a mark far out, and the centre too.", "The shares of the highest filled and the lowest empty state are means over any states that are degenerate with them. Those within 0.3 eV can differ, since a flatter band nearby can outweigh that state.", "The rest of the states lies in shells that aren't named, such as most elements' outer s, or in no orbital, as between the atoms. At the lowest empty state it is so large that the named shells are a poor description. Most metals' empty p shells aren't projected on, so their neighbours' counts and shares take in part of that weight.", "The d shell of La is wide enough to take in part of the neighbours' states, so its weight in the filled states can be too high.", "The f shell of La is empty in the free atom, so its count is mixed in from other states, and its weight in the filled states depends much on the projection.", "r²SCAN puts the empty f levels of La too low, so their share of the lowest empty states can be too high.", "These states are calculated without spin–orbit coupling, which would split Sb 5p.", "The remaining notes are on the crystal's structure and ground state.", "The gap in r²SCAN is typically 20 to 30% too narrow, by our tests.", "With spin–orbit coupling a gap in r²SCAN is usually too narrow, so it needn't be nearer the real one than the gap without."], "values": {"filled_shells": {"La 5d": {"electrons_per_atom": 1.3, "centre_eV": -4.16, "lower_mark_eV": -6.6, "upper_mark_eV": -1.9}, "La 4f": {"electrons_per_atom": 0.2, "centre_eV": -3.26, "lower_mark_eV": -4.5, "upper_mark_eV": -1.2}, "Cd 4d": {"electrons_per_atom": 10.0, "centre_eV": -9.38, "lower_mark_eV": -10.2, "upper_mark_eV": -8.8}, "Sb 5s": {"electrons_per_atom": 1.7, "centre_eV": -9.17, "lower_mark_eV": -10.6, "upper_mark_eV": -5.3}, "Sb 5p": {"electrons_per_atom": 4.3, "centre_eV": -2.24, "lower_mark_eV": -5.1, "upper_mark_eV": -0.5}, "P 3p": {"electrons_per_atom": 4.4, "centre_eV": -2.66, "lower_mark_eV": -5.4, "upper_mark_eV": -1.2}, "O 2p": {"electrons_per_atom": 4.7, "centre_eV": -4.03, "lower_mark_eV": -4.7, "upper_mark_eV": -3.1}}, "shares_within_0.3_eV_of_the_valence_band_top_percent": {"Sb 5p": 64, "P 3p": 16, "La 5d": 7, "O 2p": 3, "La 4f": 3, "Cd 4d": 2, "the rest": 4}, "shares_within_0.3_eV_of_the_conduction_band_bottom_percent": {"La 5d": 39, "La 4f": 8, "P 3p": 5, "Sb 5p": 4, "O 2p": 3, "Sb 5s": 2, "Cd 4d": 1, "the rest": 39}, "shares_of_the_highest_filled_state_percent": {"Sb 5p": 61, "P 3p": 23, "La 5d": 5, "O 2p": 5, "Cd 4d": 3, "La 4f": 1, "the rest": 3}, "shares_of_the_lowest_empty_state_percent": {"P 3p": 16, "La 5d": 13, "Sb 5p": 2, "Sb 5s": 2, "La 4f": 2, "Cd 4d": 1, "O 2p": 1, "the rest": 65}}, "structure": {"cell": {"a": 4.263, "c": 9.474}, "sites": [["La", "1a", 0, 0, 0], ["La", "1b", 0.5, 0.5, 0.2401], ["Cd", "2c", 0.5, 0, 0.6474], ["Sb", "1a", 0, 0, 0.4409], ["P", "1b", 0.5, 0.5, 0.8227], ["O", "2c", 0.5, 0, 0.1211]], "relaxed_in": "r²SCAN", "starting_structure": "a calculated one from the Open Quantum Materials Database"}, "ground_state": {"method": "r²SCAN", "program": "our DFT code", "energy_above_hull_meV_per_atom": 14, "magnetic_order": "none"}, "run_times": {"this_property": ["Our DFT code, r²SCAN single point with density of states (8 atoms, 108 k-points, 1,014-point k-mesh for the density of states): 23 s on 16 vCPUs (Intel Xeon)."]}}